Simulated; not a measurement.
{"formula": "Hg4CdSe5", "space_group": "P3m1", "property": "band gap", "method": {"name": "HSE06, without phonons or spin–orbit coupling, but for the values that name the coupling", "program": "dft", "known_error": "In our tests on 27 semiconductors to which it gave under 1 eV, HSE06 missed the measured gap by 0.2 eV on average."}, "notes": ["The change that spin–orbit coupling makes to the gap is from HSE06 made self-consistent with it.", "In our tests on 16 gaps under 4 eV, HSE06 with the coupling was 0.2 eV narrower than measured on average, and it can be 1 eV narrower in an ionic crystal."], "caution": "Some of these results are doubtful; see the notes after them.", "structure": {"cell": {"a": 4.338, "c": 35.472}, "sites": [["Hg", "1a", 0, 0, 0], ["Hg", "1a", 0, 0, 0.1991], ["Hg", "1a", 0, 0, 0.398], ["Hg", "1a", 0, 0, 0.5985], ["Hg", "1a", 0, 0, 0.7992], ["Hg", "1b", "1/3", "2/3", 0.4982], ["Hg", "1b", "1/3", "2/3", 0.6989], ["Hg", "1b", "1/3", "2/3", 0.8995], ["Cd", "1b", "1/3", "2/3", 0.0991], ["Cd", "1b", "1/3", "2/3", 0.2981], ["Se", "1a", 0, 0, 0.0752], ["Se", "1a", 0, 0, 0.2743], ["Se", "1a", 0, 0, 0.4732], ["Se", "1a", 0, 0, 0.6737], ["Se", "1a", 0, 0, 0.8744], ["Se", "1b", "1/3", "2/3", 0.1739], ["Se", "1b", "1/3", "2/3", 0.3729], ["Se", "1b", "1/3", "2/3", 0.5734], ["Se", "1b", "1/3", "2/3", 0.774], ["Se", "1b", "1/3", "2/3", 0.9747]], "relaxed_in": "r²SCAN+rVV10", "starting_structure": "a calculated one from the Alexandria database"}, "values": {"band_gap_eV": 0.09, "gap_type": "direct", "valence_top_at": "Γ", "conduction_bottom_at": "Γ", "least_direct_gap_eV": 0.09, "band_gap_with_spin_orbit_eV": 0.0}, "ground_state": {"method": "r²SCAN+rVV10", "program": "dft", "energy_above_hull_meV_per_atom": 25, "band_gap_eV": 0.0, "band_gap_with_spin_orbit_eV": 0.0, "magnetic_order": "none"}, "notes_on_the_results": {"notes": ["With the coupling, any gap is under 0.05 eV.", "The remaining notes are on the crystal's structure and ground state.", "The ground state's bands, in r²SCAN+rVV10, touch or overlap only slightly, and that functional can close a real gap."]}, "run_times": {"this_property": ["HSE06 single point with band energies, 3 runs (20 atoms, 36 k-points): from 61 s (bands at 1 k-point) to 1.8 min (bands at 4 k-points) on 32 vCPUs (AMD EPYC), summing to 4.3 min.", "HSE06 single point with band energies, 3 runs (20 atoms, 16 k-points): from 40 s (bands at 1 k-point) to 1.7 min (bands at 4 k-points) on 16 vCPUs (AMD EPYC), summing to 4.0 min.", "HSE06+SOC single point with band energies (20 atoms, 16 k-points, bands at 2 k-points): 27 min on 8 vCPUs (AMD EPYC).", "Together these used 7.0 vCPU-hours."]}}